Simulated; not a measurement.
{"formula": "NiFeN", "space_group": "P4/mmm", "property": "band gap", "method": {"name": "HSE06, without phonons or spin–orbit coupling", "program": "dft", "known_error": "In our tests HSE06 left no gap in two magnets that are measured to have one of about 1 eV or more."}, "notes": ["The calculation keeps the crystal's symmetry, so it could miss a gap that needs orbitals or charges to order, or atoms to pair.", "The remaining notes are on the crystal's structure and ground state.", "r²SCAN can give a metal moments that are too large, or that the real one lacks, and can choose the wrong order."], "caution": "The crystal's structure or ground state is in some doubt; see the notes after the results.", "values": {"band_gap_eV": 0.0}, "structure": {"cell": {"a": 2.805, "c": 3.712}, "sites": [["Ni", "1a", 0, 0, 0], ["Fe", "1d", 0.5, 0.5, 0.5], ["N", "1b", 0, 0, 0.5]], "relaxed_in": "r²SCAN", "starting_structure": "a calculated one from the Materials Project"}, "ground_state": {"method": "r²SCAN", "program": "dft", "energy_above_hull_meV_per_atom": 97, "band_gap_eV": 0.0, "magnetic_order": "ferromagnetic", "kind_of_order_is_decided_in_this_method": false}, "notes_on_the_results": {"notes": ["Neither spin has a gap at the Fermi level in HSE06.", "The remaining notes are on the crystal's structure and ground state.", "The magnetic order is undecided, since the lowest states are too close to rank with confidence."]}, "run_times": {"this_property": ["HSE06 single point with band energies, 2 runs (3 atoms, 500 k-points, bands at 6 k-points, spin-polarised): 75 to 87 s each on 16 vCPUs (AMD EPYC).", "PBEsol+U single point, 2 runs (3 atoms, 72 k-points, spin-polarised): 2 to 3 s each on 4 vCPUs (AMD EPYC).", "PBEsol+U search for the lowest filling of the orbitals (3 atoms, 72 k-points, spin-polarised, light settings): 8 s on 4 vCPUs (AMD EPYC).", "Together these used 44 vCPU-minutes."]}}